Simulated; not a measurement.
{"formula": "ZnGeN2", "space_group": "Pna2_1", "property": "barrier to an ion's migration", "of": {"ion": "Zn", "charge": 2, "mechanism": "vacancy", "path": "the easiest"}, "method": {"name": "HSE06 in a supercell, on paths from nudged elastic bands in the learned potential PET-MAD", "program": "The DFT code, with UPET 0.3.1 and ASE 3.30 for the paths", "known_error": "In our tests on 21 barriers of charged defects in insulators, nearly all of them vacancies, HSE06 missed the measured one by 0.16 eV on average and was too low in 17, where r²SCAN missed by 0.13 eV."}, "notes": ["The barrier is the least energy, above the lowest form of one isolated vacancy, at which the hops that were found join into an endless path. The energy to make the vacancy, its binding to other defects, and zero-point motion are left out.", "The supercell has 64 atoms and repeats every 9.9 Å, with the crystal's lattice held. The vacancy is made by removing Zn²⁺, against a uniform background charge, so no polaron goes with it. The lattice is r²SCAN's, and HSE06's own could give another barrier. The potential has no notion of charge, so its own energies may be those of another charge.", "The potential's own values and the size corrections come from structures that the learned potential PET-MAD relaxed and DFT didn't. The potential was trained on r²SCAN, and has no notion of charge.", "Each energy has its own size correction, for the strain between the defect and its periodic copies, which the potential finds in a cell of 256 atoms. By a sum over point charges, the charge's interaction with its copies makes the barrier too high by about 0.8 eV divided by the static permittivity, which wasn't calculated.", "HSE06 samples the supercell's whole zone with one special k-point.", "The limiting hop is that of DFT's path, and needn't be the one that sets the potential's own barrier.", "Fixed settings of the search for hops, unless a run says otherwise: BFGS relaxes the defect's forms to 0.015 eV/Å or for 150 steps, whichever comes first. A band starts with 5 to 9 images between its ends, and has springs of 1 eV/Å² and the improved tangent. FIRE moves it to 0.3 eV/Å or for 25 steps, and then, with its top image climbing and looser limits for the others, to 0.04 eV/Å or for 80 steps. A band that passes a resting place is split there. A top image that hasn't settled is then moved on its own, by BFGS. A hop is given up if its ends relax to other places, if over 0.12 eV/Å is left on its top image, or if an atom jumps over 2.2 Å between images. In a larger cell BFGS relaxes each form and saddle to 0.01 eV/Å or for 110 steps, with a saddle kept from moving along its band. Any band still running 120 minutes into the search is stopped, and so is any relaxation at 180 minutes.", "Fixed settings of DFT's correction of a hop: it takes up to 10 quasi-Newton steps, which start from the potential's force constants and move no atom over 0.2 Å. They end once the next is predicted to change the energy by under 0.02 eV, or 0.06 after the last that is allowed, and that change is added. A saddle whose first forces reach 0.15 eV/Å (rms) is also tested by a step off it, if any step is left. HSE06 takes its own such steps after the semilocal functional's, from that one's geometry and force constants wherever it has settled the cell.", "The remaining notes are on the crystal's structure and ground state.", "The gap in r²SCAN is typically 20 to 30% too narrow, by our tests."], "caution": "Some of these results are doubtful; see the notes after them.", "values": {"barrier_eV": 1.25, "path_crosses_the_crystal": "along a", "hops_calculated_in_DFT": [{"between": "two Zn sites", "length_Å": 3.16, "direction": "along ⟨210⟩", "saddle_above_the_lowest_form_eV": 1.25}, {"between": "two Zn sites", "length_Å": 3.18, "saddle_above_the_lowest_form_eV": 1.36}], "neighbours_of_the_moving_ion": {"at_the_limiting_saddle": "1 N at 1.87 Å, 4 more N at 2.30 to 2.40 Å and 2 Ge at 2.59 to 2.77 Å", "nearest_other_atom_there": "N at 2.92 Å", "nearest_N_there_had_they_not_moved": "1.72 Å", "nearest_N_when_it_is_on_its_lattice_site": "4 at 2.04 Å"}, "size_correction_in_the_barrier_eV": -0.08, "by_the_learned_potential_alone": {"barrier_eV": 1.26, "energies_along_the_limiting_hop_without_size_correction_eV": [0.0, 0.49, 1.1, 1.37, 0.95, 0.39, 0.0], "limiting_hop_bows_by_Å": 0.4}}, "structure": {"cell": {"a": 5.447, "b": 6.425, "c": 5.187}, "sites": [["Zn", "4a", 0.0837, 0.1245, 0], ["Ge", "4a", 0.0766, 0.6254, 0.0009], ["N", "4a", 0.0661, 0.61, 0.3596], ["N", "4a", 0.0979, 0.1403, 0.393]], "relaxed_in": "r²SCAN", "starting_structure": "a measured one from the Crystallography Open Database"}, "ground_state": {"method": "r²SCAN", "program": "dft", "energy_above_hull_meV_per_atom": 0, "magnetic_order": "none"}, "notes_on_the_results": {"notes": ["For comparison, r²SCAN by the DFT code puts the limiting saddle 1.25 eV above the same form of the vacancy, with the same correction for the cell's size, where HSE06 has 1.25. The semilocal functional's forces were already small for the vacancy and the saddle, which it left as the potential had relaxed them.", "On the vacancy as the potential had relaxed it, HSE06 found forces of 0.14 eV/Å (rms), and took 1 step, which moved atoms by up to 0.02 Å. On the saddle as the potential had relaxed it, HSE06 found forces of 0.14 eV/Å (rms), and took 1 step, which moved atoms by up to 0.06 Å.", "HSE06's barrier was sought only for the easiest path. In the semilocal functional, the easiest path takes 1.25 eV, and joining hops into one network in all three directions takes 1.35 eV, by a calculation that rests partly on structures which only the potential relaxed.", "In the supercell the potential has 1.32 eV for the saddle that limits its own easiest path, and on the same structures, with no atom moved, a second potential, PET-OMat, has 1.47 eV.", "The search follows a limited number of forms and hops, and can miss a lower path. Of 4 candidate hops, 2 were followed to a saddle."]}, "run_times": {"this_property": ["HSE06 single point, 7 runs: from 23 s (16 atoms, 36 k-points) to 1.8 min (63 atoms, 1 k-point, charged cell) on 16 vCPUs, summing to 8.7 min.", "r²SCAN single point, 4 runs: from 8 s (16 atoms, 36 k-points) to 38 s (63 atoms, 1 k-point, charged cell) on 4 vCPUs (AMD EPYC), summing to 2.0 min.", "The learned potential PET-MAD, relaxations and nudged elastic bands for a vacancy's hops (63 atoms, at least 2 paths, minima and saddles relaxed again with 255 atoms): 2.8 min on 16 vCPUs (AMD EPYC).", "The learned potential PET-MAD, finite-difference Hessian to precondition DFT's steps, 3 runs (63 atoms): 40 to 51 s each on 4 vCPUs (Intel Xeon), summing to 2.4 min.", "Together these used 3.4 vCPU-hours."]}}